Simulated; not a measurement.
{"formula": "Ti4NiAg", "space_group": "P4/mmm", "property": "orbital make-up of the electronic states", "method": {"name": "r²SCAN, with Löwdin's projections of the states", "program": "our DFT code", "known_error": "In our tests on 61 crystals, our DFT code and VASP agreed within 0.05 eV on a centre and 1 point on a share nine times in ten, but another choice of orbitals often changes a share by 10 to 60% of itself, and typically moves a centre by 0.1 eV, or by 0.3 for an early metal's d and 0.7 for a metal's p."}, "notes": ["Our DFT code projects the states on free atoms' orbitals, made orthogonal by Löwdin's method, and our own script averages over energy, so counts and shares are approximate.", "A shell's centre is the mean energy of the middle 80% of its filled states, over all its element's atoms, and its marks are the means around their 10% and 90% points. Its count includes its share of the bonds, so a formally empty shell has one too.", "Energies are from the Fermi level, and states are counted down to −12 eV, or −17 for Ti 3d. A shell may have gaps between its marks, so its centre is a mean and needn't be a level. Weight in a distant band can pull a mark far out, and the centre too.", "Densities of states are of both spins, and are converged to about 5%, except beside narrow peaks and in dips. Those at the Fermi level are averaged over about 0.1 eV, so beside a steep edge they take in its tail.", "The rest of the states lies in shells that aren't named, such as most elements' outer s, or in no orbital, as between the atoms. Most metals' empty p shells aren't projected on, so their neighbours' counts and shares take in part of that weight."], "caution": "The crystal's structure or ground state is in some doubt; see the notes after the results.", "structure": {"cell": {"a": 2.965, "c": 10.784}, "sites": [["Ti", "2g", 0, 0, 0.3137], ["Ti", "2h", 0.5, 0.5, 0.143], ["Ni", "1a", 0, 0, 0], ["Ag", "1d", 0.5, 0.5, 0.5]], "relaxed_in": "r²SCAN", "starting_structure": "a calculated one, made by putting other elements into a structure from the Materials Project or the Crystallography Open Database and relaxing it with the learned potential PET-OMat"}, "values": {"filled_shells": {"Ti 3d": {"electrons_per_atom": 2.9, "centre_eV": -1.47, "lower_mark_eV": -3.6, "upper_mark_eV": -0.5}, "Ni 3d": {"electrons_per_atom": 8.8, "centre_eV": -2.61, "lower_mark_eV": -3.5, "upper_mark_eV": -1.2}, "Ag 4d": {"electrons_per_atom": 9.7, "centre_eV": -5.38, "lower_mark_eV": -6.1, "upper_mark_eV": -4.3}}, "states_at_the_fermi_level_per_eV_per_atom": 0.68, "mean_states_per_eV_per_atom_in_ranges_from_the_fermi_level": {"−1.5 to 0 eV": 1.1, "−0.3 to 0 eV": 0.53, "0 to 0.3 eV": 0.69, "0 to 1.5 eV": 1.4}, "shares_at_the_fermi_level_percent": {"Ti 3d": 65, "Ni 3d": 12, "Ag 4d": 1, "the rest": 22}, "states_at_the_fermi_level_per_eV_per_atom_of_its_element": {"Ti 3d": 0.66, "Ni 3d": 0.49, "Ag 4d": 0.055}}, "ground_state": {"method": "r²SCAN", "program": "our DFT code", "energy_above_hull_meV_per_atom": 0, "magnetic_order": "antiferromagnetic", "kind_of_order_is_decided_in_this_method": false}, "notes_on_the_results": {"notes": ["Within 1.5 eV of the Fermi level the density of states, per eV and atom and averaged over about 0.1 eV, is highest (2.32) at −0.85 eV. It stays above half of that from −1.23 to −0.68 eV. Within 1.5 eV of the Fermi level it is lowest (0.47) at −0.20 eV.", "The remaining notes are on the crystal's structure and ground state.", "The magnetic order is undecided, since the lowest states are too close to rank with confidence. Only some starts reach its moments, and DFT often gives such a metal moments that the real one lacks, so this one's may not be real."]}, "run_times": {"this_property": ["Our DFT code, r²SCAN single point with density of states (12 atoms, 324 k-points, 1,536-point k-mesh for the density of states, spin-polarised): 36 s on 16 vCPUs (AMD EPYC)."]}}